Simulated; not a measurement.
{"step": "cyclo[CH2CH2CH2CH2CH2CH]* → cyclo[CH2CH2CH2CH2CHCH]* + H*", "face": "Mo(321)", "about": "Part of a network of reactions for the thermal atomic layer deposition of Mo on itself. The slab was cut from the crystal at rev-vdW-DF2's lattice (a = 3.149 Å), and is 8.2 Å thick, with its lowest 45% of atoms held. It has narrow (110) terraces, between close-packed steps. In rev-vdW-DF2's tests of this slab with Cl, CO and an adatom, a finer k-mesh than the energies' moved an energy of adsorption by up to 0.02 eV (0.9%), a wider cell (where the site was the same) by 0.010 eV (0.5%), and more held layers by 0.007 eV (0.4%), where the percentages are of those energies' mean size.", "method": "Plane-wave PAW DFT in our DFT code. rev-vdW-DF2 made the structures and vibrations, from starts that learned potentials proposed, and r²SCAN+rVV10, optB88-vdW and RPBE are single points on those structures. optB88-vdW is close kin to rev-vdW-DF2, so their agreement shows little, and RPBE has no dispersion, so it binds large fragments too weakly. A star marks what is adsorbed. Each fragment is alone in its cell on a clean face, where a film that grows is crowded and rough. Energies are electronic, with no zero-point energy unless they say so. The slab is Mo66, with its lowest 30 atoms held, in a cell of 1.11 nm² by 25 Å, with a dipole correction. Its k-mesh is 2×2 shifted for structures and 3×3 for energies, which are extrapolated from a Gaussian smearing of 0.2 eV. Each energy had a search for lower electronic states. rev-vdW-DF2's also tested for a magnet, and the other methods have spin only where it found one. Wavenumbers are with the slab held still, so by the reduced mass the stretch of a bond to one of its atoms is too low, by up to about half where that atom is much the lighter. Reactants and products are each at their lowest found, and apart, from runs that aren't among those timed here. Atoms count as bonded within 1.22 times the sum of their covalent radii plus 0.1 Å, and hollows of different stacking aren't told apart.", "search": "The learned potential PET-MAD began 18 scans and 40 guesses with the bonds half made, and refined the lowest, which it also tried at 24 other places. Another learned potential climbed from 32 copies of the lowest tops. DFT tried 4 of the lowest paths, and a lower one may exist. Moves between sites and conformers are taken to be faster than the step. One calculator jumped between all these structures, which is the likely cause of any warning on its trajectory's energy.", "known_errors": ["Against 15 barriers of small molecules on Ru, Rh, Ir and NiAl, derived from measurements (three are those of functionals that match molecular beams, one of them RPBE), the mean absolute error was 0.41 eV (46% of the mean size) in rev-vdW-DF2, 0.50 (55%) in r²SCAN+rVV10, 0.35 (39%) in optB88-vdW and 0.16 (18%) in RPBE. On average rev-vdW-DF2 put the 7 from the gas 0.56 eV (77%) too low, the 5 splittings on the surface 0.29 eV (31%) too low and the 3 recombinations 0.28 eV (22%) too high. In rev-vdW-DF2, 29 differences between them of over 0.2 eV (0.87 on average) were 58% off, and 86% had the right sign. So rev-vdW-DF2 missed our pass mark (0.2 eV and 25%, with differences under 50% off and 85% right in sign). RPBE met it. Trends between faces are barely tested. No measured case had a halogen, a precursor or a large ligand, or was on Mo or a silicide.", "A random 162 steps were searched again on PET-MAD alone, about three times as hard and from another seed. In rev-vdW-DF2 its top was over 0.1 eV lower (about 14% of a typical barrier) in 24, and that much higher in 11. Only 10 of the lower ones were converged saddles that lead to the products, and those were at most 0.5 eV lower.", "As a test of the program alone, VASP made r²SCAN+rVV10 single points on the same structures for 1099 steps of smaller fragments without spin. Its barriers differed from our DFT code's by a mean 0.004 eV (0.6% of their mean size), and by at most 0.03."], "outcome": "The top is a saddle that was converged on DFT's forces, with a negative curvature along its mode. DFT relaxations from its two sides gave the structures before and after it. Those could stop at 0.05 eV/Å, so either may be a shelf and no true minimum.", "top_above_the_reactants_eV": {"rev-vdW-DF2": 0.17, "r²SCAN+rVV10": 0.16, "optB88-vdW": 0.2, "RPBE": 0.36, "range": "0.20 eV, 90% of their mean size (0.04 eV without RPBE)"}, "reaction_energy_eV": {"rev-vdW-DF2": -0.57, "r²SCAN+rVV10": -0.66, "optB88-vdW": -0.49, "RPBE": -0.25, "range": "0.41 eV, 83% of their mean size (0.17 eV without RPBE)", "signs": "agree"}, "rates": {"about": "By transition-state theory, at kT/h over the highest in free energy of the top and the two sides, with no tunnelling, diffusion or count of equivalent paths. Where two fragments meet, a constant is per site, and is to be multiplied by both coverages. The adsorbate's atoms vibrate harmonically on a rigid slab, with imaginary modes and those under 50 cm⁻¹ raised to that, which understates the entropy of what is loosely bound.", "°C": [200, 300, 400], "forward": {"rev-vdW-DF2_zero_point_change_to_the_top_eV": -0.14, "rev-vdW-DF2_prefactor_over_the_top_at_300_°C_per_s": "6.6e+12", "log10_rate_constant_per_s": {"rev-vdW-DF2": [12.4, 12.5, 12.6], "r²SCAN+rVV10": [12.5, 12.6, 12.7], "optB88-vdW": [12.1, 12.3, 12.4], "RPBE": [10.4, 10.8, 11.2], "range": [2.1, 1.8, 1.5], "range_without_RPBE": [0.4, 0.3, 0.3]}}, "backward": {"rev-vdW-DF2_zero_point_change_to_the_top_eV": 0.04, "rev-vdW-DF2_prefactor_over_the_top_at_300_°C_per_s": "2.2e+13", "log10_rate_constant_per_s": {"rev-vdW-DF2": [5.0, 6.5, 7.6], "r²SCAN+rVV10": [4.2, 5.8, 7.0], "optB88-vdW": [5.5, 6.9, 7.9], "RPBE": [6.3, 7.6, 8.5], "range": [2.1, 1.8, 1.5], "range_without_RPBE": [1.3, 1.1, 0.9]}}}, "in_rev-vdW-DF2": {"apart": {"cyclo[CH2CH2CH2CH2CH2CH]*": "C to 2 Mo; C to 1 Mo; H to 1 Mo", "cyclo[CH2CH2CH2CH2CHCH]*": "C to 2 Mo (×2); H to 1 Mo (×2); C to 1 Mo", "H*": "H to 2 Mo"}, "along_the_path": {"before": {"eV_against_the_top_on_the_structures_mesh": -0.13, "parting_C15–H17_Å": 1.19, "bonded": "C to 2 Mo; C to 1 Mo; H to 1 Mo"}, "top": {"eV_against_the_top_on_the_structures_mesh": 0.0, "parting_C15–H17_Å": 1.53, "bonded": "C to 2 Mo; C to 1 Mo; H to 1 Mo"}, "after": {"eV_against_the_top_on_the_structures_mesh": -0.22, "parting_C15–H17_Å": 2.15, "bonded": "C to 2 Mo; H to 1 Mo; C to 1 Mo; H to 2 Mo"}}, "at_the_top": {"bonds_to_the_slab_Å": {"C1–Mo(s)": [2.31, 2.36], "C15–Mo(s)": [2.34], "H17–Mo(s)": [1.81]}, "own_bonds_Å": {"C1–C3": 1.53, "C3–C6": 1.53, "C6–C9": 1.55, "C9–C12": 1.53, "C1–C15": 1.48, "C12–C15": 1.52}, "bader_charge_e": -0.59, "bader_charges_e": {"C1": -0.35, "C3": 0.03, "C6": 0.03, "C9": 0.04, "C12": 0.06, "C15": -0.13}, "work_function_eV": {"clean": 4.45, "with_it": 3.79}, "d_band_centre_of_the_bonded_atoms_when_clean_eV": -0.15, "largest_move_of_a_slab_atom_Å": 0.15, "wavenumbers_cm-1": "798i 42 53 92 129 142 244 271 342 424 481 496 582 710 732 792 848 863 890 937 989 1003 1038 1057 1084 1095 1135 1149 1200 1228 1248 1283 1300 1304 1325 1333 1402 1415 1430 1438 1707 2687 2789 2859 2892 2897 2908 2961 2964 2982 3002", "structure_Å": "C1 0.00 0.00 1.99; H2 1.12 0.09 1.97; C3 -0.49 -1.21 2.78; H4 -0.14 -2.16 2.33; H5 -0.04 -1.18 3.79; C6 -2.02 -1.25 2.89; H7 -2.33 -2.08 3.54; H8 -2.43 -1.49 1.88; C9 -2.63 0.09 3.37; H10 -3.37 0.45 2.63; H11 -3.17 -0.05 4.32; C12 -1.57 1.19 3.56; H13 -0.97 0.99 4.46; H14 -2.07 2.17 3.72; C15 -0.62 1.28 2.38; H16 0.05 2.14 2.39; H17 -1.64 1.94 1.45; Mo(s) 0.87 -1.05 0.07; Mo(s) -1.08 0.84 0.13"}}, "run_times": ["a search for a fragment's poses with the learned potential PET-MAD (83 atoms): 687 s on 16 vCPUs (AMD EPYC).", "a search for a step's saddles with the learned potential PET-MAD (83 atoms): 472 s on 16 vCPUs (AMD EPYC).", "rev-vdW-DF2 search for a saddle and its ends in our DFT code, with the learned potential PET-MAD choosing the steps, 2 runs (83 atoms): 490 to 823 s each on 16 vCPUs (AMD EPYC, Intel Xeon).", "rev-vdW-DF2 relaxation of a slab in our DFT code (66 atoms): 29 s on 16 vCPUs (AMD EPYC).", "rev-vdW-DF2 single point on a slab in our DFT code, with a search for lower electronic states, 3 runs (66 to 83 atoms): 16 to 600 s each on 16 vCPUs (AMD EPYC, Intel Xeon).", "r²SCAN+rVV10 single point on a slab in our DFT code, with a search for lower electronic states, 2 runs (66 to 83 atoms): 117 to 135 s each on 16 vCPUs (AMD EPYC).", "optB88-vdW single point on a slab in our DFT code, with a search for lower electronic states, 2 runs (66 to 83 atoms): 36 to 90 s each on 16 vCPUs (AMD EPYC, Intel Xeon).", "RPBE single point on a slab in our DFT code, with a search for lower electronic states, 2 runs (66 to 83 atoms): 34 to 50 s each on 16 vCPUs (AMD EPYC).", "searches for saddles and their ends with a learned potential, and not DFT (83 atoms): 33 s on one shared H100.", "rev-vdW-DF2 force constants of an adsorbate by finite differences in our DFT code, 3 runs (83 atoms): 1,212 to 1,310 s each on 16 vCPUs (Intel Xeon)."]}